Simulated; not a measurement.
{"formula": "La2AgIn2", "space_group": "C2/m", "property": "Bader charges", "method": {"name": "r²SCAN, with Bader's analysis of the density", "program": "our DFT code", "known_error": "In our tests on over 100 crystals, our DFT code's and VASP's mean charges of an element differed by 0.01 e in the median, and by about 0.3 e at most, in perchlorates, where our DFT code's match a calculation with all the electrons."}, "notes": ["Sites are numbered by element in the order of the structure's list, and are given only where an element's atoms differ by 0.05 e or more.", "A Bader charge is not an oxidation state: in a salt it's usually smaller, and in an alloy it also counts how the atoms share the space.", "Our own script averages the atoms' charges, and gives any maximum of the density on a bond between two like atoms of a non-metal or metalloid to those atoms.", "Electrons between the atoms, as in an electride, count as an atom's unless the density has a maximum there."], "caution": "The crystal's structure or ground state is in some doubt; see the notes after the results.", "structure": {"cell": {"a": 11.443, "b": 4.883, "c": 11.726, "beta": 117.27}, "sites": [["La", "4i", 0.0224, 0, 0.3346], ["La", "4i", 0.181, 0, 0.1077], ["Ag", "4i", 0.2743, 0, 0.6551], ["In", "4i", 0.3579, 0, 0.4351], ["In", "4i", 0.4757, 0, 0.1155]], "relaxed_in": "r²SCAN", "starting_structure": "a calculated one from the Alexandria database"}, "values": {"mean_charges_e": {"La": 1.37, "Ag": -0.88, "In": -0.93}, "charges_of_unlike_sites_e": {"La1": 1.41, "La2": 1.33, "In1": -0.56, "In2": -1.3}, "mean_basin_volumes_Å3": {"La": 26.5, "Ag": 26.9, "In": 32.8}}, "ground_state": {"method": "r²SCAN", "program": "our DFT code", "energy_above_hull_meV_per_atom": 35, "magnetic_order": "none"}, "notes_on_the_results": {"notes": ["The remaining notes are on the crystal's structure and ground state.", "The crystal's relaxation moved far from the starting structure."]}, "run_times": {"this_property": ["Our DFT code, r²SCAN single point with Bader charges (10 atoms, 300 k-points): 19 s on 16 vCPUs (Intel Xeon)."]}}